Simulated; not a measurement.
{"formula": "SiBCNH3Cl5", "space_group": "P2_1/m", "property": "refractive index and optical absorption", "method": {"name": "r²SCAN+rVV10 by independent particles, moved to HSE06's gap, without excitons, local fields, phonons or spin–orbit coupling", "program": "dft", "known_error": "In our tests on three crystals of molecules or rare-gas atoms the refractive index was 6 to 9% too high, partly because their relaxed cells are denser than the measured ones."}, "notes": ["The onsets rest on HSE06's gap, which is too narrow in such crystals, and leave out excitons, which lower a real edge and so take back much of that error, or reverse it. In our two tests, that gap lay 0.3 and 0.4 eV above the measured edge of absorption.", "Coordinates of k are in the reciprocal axes of the conventional cell.", "The remaining notes are on the crystal's structure and ground state.", "In a crystal of molecules, the gap in r²SCAN+rVV10 was typically 35 to 45% narrower than by G₀W₀ in our tests."], "values": {"refractive_index_at_long_wavelengths": 1.67, "electronic_permittivity": 2.78, "refractive_index_at_589_nm": 1.69, "refractive_index_at_589_nm_by_polarisation": {"along b": 1.65, "at 41° from c": 1.69, "at 46° from a": 1.72}, "birefringence_at_long_wavelengths": 0.07, "birefringence_at_589_nm": 0.074, "abbe_number": 51, "onset_of_direct_absorption_at_1_per_μm_eV": 6.49, "onset_above_band_gap_eV": 0.21, "onset_of_direct_absorption_at_10_per_μm_eV": 6.49, "direct_absorption_at_589_nm_per_μm": 0, "efficiency_of_an_ideal_solar_cell_0.5_μm_thick_by_direct_absorption_percent": 0.0}, "structure": {"cell": {"a": 7.065, "b": 6.736, "c": 8.899, "beta": 94.73}, "sites": [["Si", "2e", 0.2201, 0.25, 0.1524], ["B", "2e", 0.0976, 0.25, 0.4361], ["C", "2e", 0.8428, 0.25, 0.2276], ["N", "2e", 0.048, 0.25, 0.2794], ["H", "2e", 0.8229, 0.25, 0.1052], ["H", "4f", 0.2248, 0.6183, 0.7301], ["Cl", "2e", 0.0999, 0.25, 0.9364], ["Cl", "2e", 0.3352, 0.25, 0.514], ["Cl", "2e", 0.919, 0.25, 0.5643], ["Cl", "4f", 0.3865, 0.0044, 0.1755]], "relaxed_in": "r²SCAN+rVV10", "starting_structure": "a measured one from the Crystallography Open Database"}, "ground_state": {"method": "r²SCAN+rVV10", "program": "dft", "energy_above_hull_meV_per_atom": 112, "magnetic_order": "none"}, "notes_on_the_results": {"notes": ["Every transition is moved up by 0.94 eV, which makes the least direct gap 6.49 eV, as in HSE06. The band gap in HSE06 is 6.28 eV, and without phonons nothing is absorbed between the two.", "The transition across r²SCAN+rVV10's least direct gap, at the zone-boundary point k = (0.5, 0, 0), is allowed: its Kane energy 2|p|²/m is 1.30 eV, as a mean over polarisations.", "The polarisations' onsets lie close together: their spread, from where one reaches 1 per μm to where all do, is 0.04 eV.", "Up to 13 eV, the mean ε₂, smoothed by 0.1 eV, has peaks of 4.7 at 11.5 eV and 4.8 at 12.5 eV."]}, "run_times": {"this_property": ["HSE06 single point with band energies (24 atoms, 18 k-points, bands at 8 k-points): 19 s on 16 vCPUs (AMD EPYC).", "r²SCAN+rVV10 single point with independent-particle optics (24 atoms, 48 k-points, 24-point k-mesh for the optics, 145 bands, k·p interpolation between the k-points): 21 s on 16 vCPUs (AMD EPYC).", "r²SCAN+rVV10 single point with independent-particle optics (24 atoms, 48 k-points, 1 k-point for the optics, 56 empty bands): 14 s on 16 vCPUs (AMD EPYC).", "Together these used 14 vCPU-minutes."]}}